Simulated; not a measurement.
{"formula": "Ca2SnO4", "space_group": "Imma", "property": "point defect", "of": {"defect": "interstitial Ca"}, "method": {"name": "HSE06 supercell at one k-point, with the atoms held where r²SCAN left them after a search in PBEsol, and corrected for its size", "program": "VASP 6.6.1, with our DFT code for the band gap and the permittivities, and pydefect 0.10.1 for the correction"}, "notes": ["Charges from +2 to 0 were calculated, in a supercell of 70 atoms whose images lie 9.5 Å apart. There, at one mean-value k-point, away from Γ, VASP relaxed seven defect structures with PBEsol, and then, with r²SCAN, the best at each charge that the defect held. A relaxation stops, often at its first step in the second functional, once it is predicted to gain under 4 meV more in the first or 8 meV in the second, and that gain is counted. One that runs out of steps may have up to 50 meV left. The size correction (after Kumagai and Oba) uses a static permittivity of 8.2 to 10.6 by axis.", "VASP then ran HSE06 on three of the defect's structures and on the perfect cell, with the atoms held. Those are the states that were stable in r²SCAN or might become so, and the hybrid hasn't tested any other charge. The valence-band top is the perfect cell's highest level, moved by r²SCAN's step from its k-point to the true top, and the gap of 3.7 eV is HSE06's by our DFT code. These values leave out spin–orbit coupling, which hardly changes the ground state's gap.", "Only its likeliest places were calculated, so a lower one may have been missed. Only the nearest neighbours are listed, so longer bonds may be left out.", "The remaining notes are on the crystal's structure and ground state.", "The gap in r²SCAN is typically 20 to 30% too narrow, by our tests."], "caution": "Some of these results are doubtful; see the notes after them.", "values": {"host_band_gap_eV": 3.74, "stable_charges": null, "transition_levels": [{"charges": "+2/+1", "above_valence_band_eV": null, "below_conduction_band_eV": null}, {"charges": "+1/0", "above_valence_band_eV": null, "below_conduction_band_eV": null}]}, "structure": {"cell": {"a": 6.474, "b": 6.645, "c": 9.523}, "sites": [["Ca", "4a", 0, 0, 0], ["Ca", "4e", 0, 0.25, 0.6114], ["Sn", "4c", 0.25, 0.25, 0.25], ["O", "8h", 0, 0.0373, 0.2486], ["O", "8i", 0.24, 0.25, 0.0364]], "relaxed_in": "r²SCAN", "starting_structure": "a guess, made by putting other elements into another crystal's structure, and relaxing or resizing it with learned potentials"}, "ground_state": {"method": "r²SCAN", "program": "our DFT code", "energy_above_hull_meV_per_atom": 77, "magnetic_order": "none"}, "notes_on_the_results": {"notes": ["As the Fermi level rises through the gap, the defect's charge seems to go from +2 to +1, then 0. (+2/+1) isn't settled: at a charge of +1, not every starting structure settled in the search for a distortion that traps its electron. (+1/0) isn't settled: at a charge of +1, not every starting structure settled in the search for a distortion that traps its electron. It isn't known whether the defect can turn negative.", "Counting from the valence-band top, the study from r²SCAN's energies, in the same gap, has (+2/+1) not settled; (+1/0) not settled. Not all of that study's levels are settled.", "At a charge of +2, it has 6 O at 2.25 to 2.51 Å, and one Ca atom has moved 1.6 Å away from it.", "In HSE06 some of the charge is in a band at a charge of +1, so that state is left out.", "These further numbers aren't settled. A state at a charge of +1 isn't counted, since some of the charge is in a band. If it is counted, then by HSE06's own states, at +2, +1 and 0, (+2/+1) lies 0.57 eV below the conduction-band bottom, and (+1/0) lies 0.78 eV inside the conduction band. The energy of so spread an electron depends on the cell. At its one k-point, the perfect crystal's lowest empty level lies 0.57 eV above the conduction-band bottom, and the electron gains up to 0.13 eV by exchange with itself.", "HSE06 often makes so wide a gap too narrow, by a few tenths of an eV or, in the widest, by over 2 eV, so levels may lie further from one edge or both than is given, and one just inside the true gap may be missed.", "The remaining notes are on the crystal's structure and ground state.", "The crystal lies 77 meV per atom above another structure of this formula, a measured one (COD 1529022) in space group Pbam."], "on_the_method": {"known_error": "This sort of defect wasn't checked systematically, but donors' levels deeper than 0.1 eV were 0.3 eV from measured ones on average, and anion vacancies' 0.5 eV."}}, "run_times": {"this_property": ["Our DFT code, r²SCAN single point (14 atoms, 48 k-points): 10 s on 4 vCPUs (AMD EPYC).", "Our DFT code, HSE06 single point with band energies (14 atoms, 48 k-points, bands at 2 k-points): 51 s on 16 vCPUs (AMD EPYC).", "Our DFT code, r²SCAN single point with band energies (14 atoms, 5×5×5 k-mesh, bands at 4 k-points): 15 s on 4 vCPUs (AMD EPYC).", "Our DFT code, r²SCAN DFPT Γ-point phonons, permittivity and Born charges with their ground state (14 atoms, 48 k-points, further k-points of its own for the field's response): 21 s on 16 vCPUs (AMD EPYC).", "pydefect, finite-size charge corrections, 11 runs: 2 to 4 s each on 4 vCPUs (AMD EPYC), summing to 26 s.", "Its runs, timed or not, include those on the perfect crystal, and the semilocal search for the defect's structures."]}}